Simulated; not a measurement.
{"formula": "CsLiUTe3", "space_group": "Cmcm", "property": "lattice thermal conductivity", "of": {"temperature_K": 600}, "method": {"name": "the phonons' Boltzmann equation with three-phonon, four-phonon and isotope scattering but none by spins, and wave-like tunnelling between branches, on forces from r²SCAN+rVV10", "program": "The DFT code, phono3py 4.13 and FourPhonon 1.3, with our own scripts for the force constants", "known_error": "Our test against measurement left out runs that failed such a check."}, "notes": ["The crystal is taken as perfectly ordered, and any mixing of its elements on one kind of site, as in a solid solution, would usually lower the conductivity, and greatly if their masses differ widely.", "An element's sites are numbered in the order in which the structure lists them.", "Wavevectors q are in the reciprocal axes of the conventional cell.", "The vibrations are calculated without spin–orbit coupling, which can shift them with such heavy atoms.", "The remaining notes are on the crystal's structure and ground state.", "A partly filled 5f shell has several states in r²SCAN, and a calculation can end in one that is up to 0.1 eV per atom above the lowest, with another gap and another ranking of the magnetic orders.", "The ground state's moments on uranium are the spins alone, without the orbital moments that spin–orbit coupling brings. The real moments on uranium, and their order, may be quite different, or they may vanish.", "With spin–orbit coupling a gap in r²SCAN+rVV10 is usually too narrow, so it needn't be nearer the real one than the gap without.", "r²SCAN+rVV10 can choose the wrong magnetic order, or give one to a crystal that really has none."], "caution": "Some of these results are doubtful; see the notes after them.", "structure": {"cell": {"a": 4.556, "b": 16.108, "c": 11.783}, "sites": [["Cs", "4c", 0, 0.2571, 0.25], ["Li", "4c", 0, 0.5404, 0.25], ["U", "4a", 0, 0, 0], ["Te", "4c", 0, 0.9463, 0.25], ["Te", "8f", 0, 0.3757, 0.5465]], "relaxed_in": "r²SCAN+rVV10", "starting_structure": "a guess, made by putting other elements into another crystal's structure, and relaxing or resizing it with learned potentials"}, "values": {"conductivity_W_per_m_K": null}, "ground_state": {"method": "r²SCAN+rVV10", "program": "dft", "energy_above_hull_meV_per_atom": 0, "magnetic_order": "ferromagnetic", "kind_of_order_is_decided_in_this_method": false}, "notes_on_the_results": {"notes": ["The conductivity isn't settled, since the fitted force constants miss the cubic forces by 28.9%, where the limit is 25%. That is a failure of the fit, which in a magnet or a metal can come of the electrons changing their state as the atoms move.", "In displacements as large as thermal motion's at 600 K the cubic forces are 35.4% of the harmonic ones, and we trust force constants of the lattice at rest only up to 30%. Its phonons' widths are on average 6.8% of their frequencies. The solution itself came to 0.67 W/(m K), as a mean over directions. That and the figures below may be far off, and count as no values. In our tests, crystals that were too anharmonic mostly came out at 0.4 to 0.9 times their measured conductivities, but CuI at 4 times. The force constants were fitted to the forces in 58 randomly displaced supercells, with Born charges found by perturbation theory with PBEsol+U, on the crystal as relaxed in that, with a U of 4 eV on uranium.", "By direction, the solution came to 0.88 W/(m K) along a, 0.28 along b and 0.83 along c.", "The forces are those of the ferromagnetic state that was calculated, at 0 K. Its spins then have less symmetry than the crystal, so the fit averages the force constants over their domains, and misses the harmonic forces by 3.8%. Heat that the spins carry is left out, and so is their scattering of phonons. That scattering would lower the lattice's part, above all where the spins are disordered. In our test at 300 K, MnF₂, MnO and MnTe, and NiO and Fe₂O₃ with a U, came out at 0.7 to 1.4 times their measured conductivities, but Cr₂O₃ at 3.4 times.", "The heat capacity is 1.14 MJ/(m³ K). In displacements as large as classical thermal motion's, the cubic forces are 35% of the harmonic ones. The strongest bonds set that figure, which says little of a loosely held atom. Over all the modes, most of which carry little heat, the phonons' widths are on average 6.8% of their frequencies, and would be 2.7% without four-phonon scattering. Four-phonon collisions make 15% of the scattering of those that carry the heat.", "Half of the heat is carried by phonons below 33 cm⁻¹, and nine tenths below 94, in a spectrum that reaches 349 and whose widest gap runs from 160 to 294. Half is carried by free paths of over 6.8 nm, in modes that hold 2.9% of the heat capacity. Half is carried by phonons that are faster than 1.3 km/s, and half by those that live longer than 5.3 ps. These medians follow whichever modes still carry the heat, so more scattering can raise them. Those figures are of the mean over directions. In the worst one, half of the heat is carried by modes that hold 0.67% of the heat capacity, and the carriers' velocities have a median component that way of 0.73 km/s, and their lifetimes a median of 6.5 ps. In the best, those are 2.2%, 1.00 km/s and 5.2 ps.", "By frequency, in steps of 20 cm⁻¹ from zero, the shares of the heat are 24, 39, 16, 6, 6 and 5%, with 4% above 120. By branch, counted from the lowest at each wavevector, the first 6 carry 16, 17, 21, 8, 8 and 2%, and the other 30 together 28%.", "These are the 8 modes with the largest shares of the heat on this mesh of 750 wavevectors, each with its number of equivalent wavevectors, its frequency, speed and lifetime, and their joint share: branch 3 at q = (1/15, 0, 0), ×2, 14 cm⁻¹, 2.8 km/s, 45 ps, 3.0%; branch 3 at q = (0, 0, 1/5), ×2, 18 cm⁻¹, 3.1 km/s, 15 ps, 1.5%; branch 3 at q = (0, 1/5, 0), ×2, 9 cm⁻¹, 2.0 km/s, 52 ps, 1.4%; branch 3 at q = (1/15, 0, 1/5), ×4, 22 cm⁻¹, 2.9 km/s, 11 ps, 1.4%; branch 3 at q = (1/15, 1/5, 1/5), ×8, 24 cm⁻¹, 2.7 km/s, 7.1 ps, 1.4%; branch 2 at q = (0, 0, 1/5), ×2, 10 cm⁻¹, 1.7 km/s, 48 ps, 1.4%; branch 3 at q = (0, 1/5, 1/5), ×4, 20 cm⁻¹, 2.9 km/s, 9.9 ps, 1.3%; branch 2 at q = (1/15, 0, 1/5), ×4, 14 cm⁻¹, 1.8 km/s, 25 ps, 1.3%. The modes nearest Γ also stand for the longer waves that the mesh misses, so their shares, and those of the lowest frequencies, depend on the mesh. The four-phonon rates are sampled at random, so the lifetime and share of a mode that is scattered mostly that way can be far off.", "It would be 20% higher without four-phonon scattering, the same with one isotope of each element, and 3% lower by relaxation times, which treat every collision as resisting the flow. Tunnelling between modes gives 14% of it, or 0.09 W/(m K), which is left out of the shares of the heat above. Our own correction for the longest sound waves, which phono3py's mesh samples poorly, gives 7% of the conductivity. In grains of 100 nm, whose walls scatter every phonon, it is 0.59 W/(m K), or 88% as much. That includes 0.09 W/(m K) of tunnelling, which was calculated again with the walls' scattering added to the modes' widths. Of the heat in those grains, tunnelling aside, half is carried below 36 cm⁻¹ and nine tenths below 100, and the lowest three branches carry 49%. With tunnelling, the conductivity within such a grain is 0.78 W/(m K) along a, 0.25 along b and 0.75 along c. Tunnelling isn't calculated again for the mean values without four-phonon scattering and with one isotope of each element, but is held at 0.09 W/(m K).", "By the fitted force constants, the lowest optical mode at Γ is 34 cm⁻¹, with 46% of its kinetic energy on Te (40% on Te2), 44% on U and 10% on Cs; and the lowest mode of the waves that double the cell, at q = (0, 0, 1/2), is 20 cm⁻¹, moving the atoms mostly along b, with 52% of its kinetic energy on Te (35% on Te2 and 17% on Te1), 32% on U and 15% on Cs. Under 40 cm⁻¹ the fit can be off by tens of cm⁻¹, and can hide a weak instability. A mode can be low because its atoms are heavy, so these shares needn't show which atom is held most loosely.", "At 600 K its phonons are strongly damped. Heat then also shifts their frequencies, which is left out, and can change the value by a third or more.", "Its harmonic spectrum, by frozen waves, isn't settled, since in the runs for the forces the crystal didn't keep the energy or the gap with which it relaxed. So its stability isn't known, and the same may have spoilt the numbers here.", "The remaining notes are on the crystal's structure and ground state.", "The magnetic order is undecided, since an order that lay near or below parallel spins in rougher runs has no final run on this structure.", "The gap depends on the magnetic order: on the k-points of the final runs in r²SCAN+rVV10, an order with opposed spins at +6.0 meV per U has a gap about 0.4 eV wider than the given order's. Relaxing the crystal in its magnetic order failed or led to another order, so its structure is not its own minimum.", "A distortion to a lower symmetry shifts atoms by up to 0.01 Å, which is averaged out in the structure that is given.", "In r²SCAN+rVV10, a gap as narrow as this crystal's is often half the real one, or less."]}, "run_times": {"this_property": ["Drawing of randomly displaced supercells: 1 s on 4 vCPUs (AMD EPYC).", "r²SCAN+rVV10 single point, 37 runs (spin-polarised): from 7.1 min (72 atoms, 18 k-points) to 2.7 h (120 atoms, 12 k-points) on 16 vCPUs, summing to 25 h.", "r²SCAN+rVV10 single point, 25 runs (spin-polarised): from 8.6 min (96 atoms, 16 k-points) to 80 min (120 atoms, 16 k-points) on 32 vCPUs, summing to 14 h.", "PBEsol+U single point, with its SCF unconverged, 2 runs (24 atoms, 12 k-points, spin-polarised): 7.8 to 8.3 min each on 4 vCPUs (Intel Xeon).", "PBEsol+U single point, 4 runs (spin-polarised): from 40 s (12 atoms, 96 k-points) to 9.6 min (24 atoms, 12 k-points) on 16 vCPUs, summing to 20 min.", "PBEsol+U single point, 2 runs (24 atoms, 8 k-points, spin-polarised, light settings): 20 to 21 s each on 4 vCPUs (AMD EPYC).", "PBEsol+U search for the lowest filling of the orbitals, 2 runs (24 atoms, 4 k-points, spin-polarised, light settings): 33 s to 16 min each on 4 vCPUs.", "PBEsol+U relaxation, 3 runs (24 atoms, spin-polarised): from 5.5 min (48 k-points, 2 steps) to 13 min (24 k-points, 7 steps) on 16 vCPUs (Intel Xeon), summing to 25 min.", "PBEsol+U single point with band energies, 2 runs (12 atoms, 96 k-points, spin-polarised): 80 s (bands at 45 k-points) and 2.3 min (bands at 185 k-points) on 16 vCPUs (Intel Xeon).", "PBEsol+U DFPT permittivity and Born charges with their ground state (12 atoms, 56 k-points, 240-point k-mesh for the field's response in a reduced basis, spin-polarised): 5.6 min on 32 vCPUs (Intel Xeon).", "phono3py and FourPhonon, phonon Boltzmann transport with three-phonon scattering and randomly sampled four-phonon processes, after a fit of force constants to given forces (12 atoms, 750 three-phonon q-points): 2.9 min on 16 vCPUs (AMD EPYC).", "Together these used 875 vCPU-hours."]}}